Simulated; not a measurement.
{"formula": "Sr2Ir3PtGa4", "space_group": "P-4m2", "property": "plasma frequency and Fermi velocity", "method": {"name": "r²SCAN", "program": "Our DFT code and BoltzTraP2 26.3.1", "known_error": "In our tests on 28 metals, its plasma frequencies missed the measured ones by 13% in the median and were mostly too high, most of all in the magnets Fe and FeSn, at 1.7 and 2.6 times the measured."}, "notes": ["BoltzTraP2 interpolated the bands from 126 irreducible k-points. The sums over the Fermi surface are at 300 K, without spin–orbit coupling. The plasma frequency is Drude's, unscreened. All electrons are taken to have one mean free path λ, which isn't calculated. Correlations that make electrons heavier are left out."], "structure": {"cell": {"a": 4.293, "c": 10.347}, "sites": [["Sr", "2g", 0, 0.5, 0.2472], ["Ir", "1a", 0, 0, 0], ["Ir", "2g", 0, 0.5, 0.6279], ["Pt", "1b", 0.5, 0.5, 0], ["Ga", "1c", 0.5, 0.5, 0.5], ["Ga", "1d", 0, 0, 0.5], ["Ga", "2g", 0, 0.5, 0.8717]], "relaxed_in": "r²SCAN", "starting_structure": "a calculated one from the Alexandria database"}, "values": {"plasma_frequency_eV": 3.83, "rms_fermi_velocity_1e5_m_per_s": 5.37, "resistivity_times_mean_free_path_1e-16_ohm_m2": 18.6, "lowest_plasma_frequency_eV": 3.09, "highest_plasma_frequency_eV": 4.15, "resistivity_times_mean_free_path_along_best_axis_1e-16_ohm_m2": 15.6, "resistivity_times_mean_free_path_along_worst_axis_1e-16_ohm_m2": 29.5}, "ground_state": {"method": "r²SCAN", "program": "our DFT code", "energy_above_hull_meV_per_atom": 33, "magnetic_order": "none"}, "repeats": [{"of": "a sum over the Fermi surface", "report": ["Fermi surface at 300 K, on the structure that our DFT code relaxed, by BoltzTraP2 on VASP's bands in r²SCAN without spin–orbit coupling.", "The plasma frequency is 4.21 eV in the ab plane and 3.03 along c, with a root mean square of 3.86. The root-mean-square velocity is 5.49 × 10⁵ m/s. On its own k-mesh and at 300 K, this sum has 0.36 states per eV and atom at the Fermi level.", "With one mean free path for all electrons, the resistivity times that path is 15.6 × 10⁻¹⁶ Ω m² in the ab plane and 30.3 along c, with a harmonic mean of 18.6.", "Each run chooses its own uniform k-mesh, which here has 2,904 points, so part of any difference from another run may be the mesh's."], "run_times": {"this_calculation": ["BoltzTraP2, band interpolation and Boltzmann transport, 3 runs (10 atoms, 9 bands): from 5 s (126 irreducible k-points) to 9 s (276 irreducible k-points) on 4 vCPUs (AMD EPYC), summing to 20 s."]}}], "notes_on_the_results": {"notes": ["The plasma frequency is 4.15 eV in the ab plane and 3.09 along c, with a root mean square of 3.83. On their own k-mesh, these sums have 0.37 states per eV and atom at the Fermi level.", "The resistivity times λ is 15.6 × 10⁻¹⁶ Ω m² in the ab plane and 29.5 along c, with a harmonic mean of 18.6."]}, "run_times": {"this_property": ["Our DFT code, r²SCAN single point with band energies (10 atoms, 256 k-points, bands at 50 k-points): 33 s on 4 vCPUs (AMD EPYC).", "Our DFT code, r²SCAN single point with band energies, 2 runs (10 atoms, 256 k-points): 18 s (bands at 126 k-points) and 34 s (bands at 320 k-points) on 16 vCPUs (AMD EPYC).", "BoltzTraP2, band interpolation and Boltzmann transport, 2 runs (10 atoms, 9 bands): 7 s (126 irreducible k-points) and 8 s (50 irreducible k-points) on 4 vCPUs (AMD EPYC).", "Together these used 17 vCPU-minutes."]}}